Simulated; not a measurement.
{"formula": "CdAl2S4", "space_group": "Fd-3m", "property": "Seebeck coefficient against doping and temperature", "of": {"carriers": "electrons"}, "method": {"name": "Boltzmann equation at a constant relaxation time, on r²SCAN's bands with spin–orbit coupling", "program": "The DFT code and BoltzTraP2 26.3.1", "known_error": "In our only tests with gaps over 1 eV in r²SCAN, on three oxides and TiCoSb, whose gaps reach 2.2 eV, it fell short of all 14 measured coefficients, typically by a third."}, "notes": ["BoltzTraP2 interpolated the bands from 112 k-points that symmetry leaves distinct, and misses further points near the edges by about 1 meV.", "Each mass is that of one parabolic band with as many electrons and the same conductivity or Seebeck coefficient.", "While one sign of carrier conducts, the coefficient depends on how the relaxation time changes with energy, and not on its length. The second set of values has scattering in proportion to the density of states, which in doped crystals missed measurements by more, nearly always falling short, and sometimes had the wrong sign.", "Doping only moves the Fermi level in the static crystal's bands, which is crude at 10²¹ per cm³. Phonon drag and polarons are left out, and whether the crystal can be so doped or so heated isn't calculated.", "The remaining notes are on the crystal's structure and ground state.", "A real form can lie above another if it is made at high pressure or temperature. DFT can also misrank two forms, as r²SCAN puts rutile above anatase, and hcp Co above bcc.", "The gap in r²SCAN is typically 20 to 30% too narrow, by our tests."], "caution": "The crystal's structure or ground state is in some doubt; see the notes after the results.", "values": {"net_doping_per_cm3": [1e+18, 1e+19, 1e+20, 1e+21], "seebeck_coefficient_microvolt_per_K": {"300 K": [-475, -284, -124, -36], "600 K": [-586, -389, -204, -70], "900 K": [-647, -450, -258, -101]}, "seebeck_coefficient_with_scattering_by_density_of_states_microvolt_per_K": {"300 K": [-374, -194, -78, -20], "600 K": [-504, -310, -144, -40], "900 K": [-573, -377, -194, -59]}, "conductivity_over_relaxation_time_1e18_per_ohm_m_s": {"300 K": [0.058, 0.58, 5.7, 54], "600 K": [0.057, 0.57, 5.6, 54], "900 K": [0.056, 0.56, 5.5, 53]}, "fermi_level_above_the_conduction_band_bottom_eV": {"300 K": [-0.06, 0.0, 0.09, 0.34], "600 K": [-0.2, -0.08, 0.06, 0.34], "900 K": [-0.36, -0.18, 0.01, 0.32]}, "conductivity_mass_in_electron_masses": {"300 K": [0.48, 0.49, 0.5, 0.52], "600 K": [0.5, 0.5, 0.5, 0.52], "900 K": [0.51, 0.51, 0.51, 0.53]}, "seebeck_mass_in_electron_masses": {"300 K": [0.87, 0.9, 1.0, 1.2], "600 K": [1.0, 1.0, 1.1, 1.2], "900 K": [1.1, 1.1, 1.1, 1.2]}, "highest_power_factor_over_relaxation_time_1e10_W_per_m_K2_s": {"300 K": 8.8, "600 K": 29, "900 K": 55}, "doping_at_that_power_factor_per_cm3": {"300 K": 2e+20, "600 K": 4e+20, "900 K": 7e+20}, "seebeck_coefficient_at_that_power_factor_microvolt_per_K": {"300 K": -91, "600 K": -111, "900 K": -120}, "with_a_coefficient_of_at_least_100_microvolt_per_K": {"highest_power_factor_over_relaxation_time_1e10_W_per_m_K2_s": {"300 K": 8.8}, "doping_at_that_power_factor_per_cm3": {"300 K": 2e+20}, "seebeck_coefficient_at_that_power_factor_microvolt_per_K": {"300 K": -101}}, "gap_of_these_bands_eV": 2.97}, "structure": {"origin_choice": 2, "cell": {"a": 10.3}, "sites": [["Cd", "8a", 0.125, 0.125, 0.125], ["Al", "16d", 0.5, 0.5, 0.5], ["S", "32e", 0.2643, 0.2643, 0.2643]], "relaxed_in": "r²SCAN", "starting_structure": "a calculated one from the Materials Project"}, "ground_state": {"method": "r²SCAN", "program": "dft", "energy_above_hull_meV_per_atom": 23, "magnetic_order": "none"}, "notes_on_the_results": {"notes": ["The bands have a gap of 2.97 eV, against a gap of 3.02 eV without spin–orbit coupling.", "Within 0.3 eV of their bottom, the conduction bands have minima at Γ (one valley), at Γ (one valley, shared by 2 bands, 0.03 eV higher) and at Γ (one valley, 0.14 eV higher).", "The highest power factor is sought among the dopings of 10¹⁷ to 10²¹ per cm³ that give the coefficient the carriers' own sign, and leave the Fermi level within 0.5 eV of the gap. At 300 K its coefficient is under 100 μV/K in size, so the carriers' own conduction of heat would leave a poor thermoelectric.", "The remaining notes are on the crystal's structure and ground state.", "The crystal lies 23 meV per atom above another structure of this formula, a measured one (COD 1537364) in space group I-4."]}, "run_times": {"this_property": ["r²SCAN+SOC single point with band energies, 3 runs (14 atoms, 4×4×4 k-mesh): from 16 s (bands at 10 k-points) to 31 s (bands at 54 k-points) on 16 vCPUs (Intel Xeon), summing to 70 s.", "BoltzTraP2, band interpolation and Boltzmann transport (14 atoms, 17 bands, 112 irreducible k-points): 4 s on 4 vCPUs (Intel Xeon).", "BoltzTraP2, band interpolation and search for valleys (14 atoms, 17 bands, 112 irreducible k-points): 2 s on 4 vCPUs (Intel Xeon).", "Together these used 19 vCPU-minutes."]}}